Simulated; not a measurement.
{"formula": "Y2Pt4ZnGe3", "space_group": "P-4m2", "property": "orbital make-up of the electronic states", "method": {"name": "r²SCAN, with Löwdin's projections of the states", "program": "our DFT code", "known_error": "In our tests on 61 crystals, our DFT code and VASP agreed within 0.05 eV on a centre and 1 point on a share nine times in ten, but another choice of orbitals often changes a share by 10 to 60% of itself, and typically moves a centre by 0.1 eV, or by 0.3 for an early metal's d and 0.7 for a metal's p."}, "notes": ["Our DFT code projects the states on free atoms' orbitals, made orthogonal by Löwdin's method, and our own script averages over energy, so counts and shares are approximate.", "A shell's centre is the mean energy of the middle 80% of its filled states, over all its element's atoms, and its marks are the means around their 10% and 90% points. Its count includes its share of the bonds, so a formally empty shell has one too.", "In our tests against measurement (in arXiv:1505.05245 and arXiv:2007.11150), r²SCAN put the d states of Zn and Cd 1.6 to 3.2 eV too high.", "Energies are from the Fermi level, and states are counted down to −12 eV, or −17 for Y 4d, Zn 3d, Ge 4s and Ge 4p. A shell may have gaps between its marks, so its centre is a mean and needn't be a level. Weight in a distant band can pull a mark far out, and the centre too.", "Densities of states are of both spins, and are converged to about 5%, except beside narrow peaks and in dips. Those at the Fermi level are averaged over about 0.1 eV, so beside a steep edge they take in its tail.", "The rest of the states lies in shells that aren't named, such as most elements' outer s, or in no orbital, as between the atoms. Most metals' empty p shells aren't projected on, so their neighbours' counts and shares take in part of that weight.", "The d shell of Y is wide enough to take in part of the neighbours' states, so its weight in the filled states and at the Fermi level can be too high.", "These states are calculated without spin–orbit coupling, which would split Pt 5d."], "values": {"filled_shells": {"Y 4d": {"electrons_per_atom": 2.0, "centre_eV": -2.77, "lower_mark_eV": -7.8, "upper_mark_eV": -0.3}, "Pt 5d": {"electrons_per_atom": 9.0, "centre_eV": -3.99, "lower_mark_eV": -6.0, "upper_mark_eV": -2.1}, "Zn 3d": {"electrons_per_atom": 10.0, "centre_eV": -7.48, "lower_mark_eV": -7.6, "upper_mark_eV": -6.5}, "Ge 4s": {"electrons_per_atom": 1.4, "centre_eV": -9.66, "lower_mark_eV": -11.1, "upper_mark_eV": -3.3}, "Ge 4p": {"electrons_per_atom": 3.0, "centre_eV": -4.11, "lower_mark_eV": -6.8, "upper_mark_eV": -0.7}}, "states_at_the_fermi_level_per_eV_per_atom": 0.45, "mean_states_per_eV_per_atom_in_ranges_from_the_fermi_level": {"−1.5 to 0 eV": 0.46, "−0.3 to 0 eV": 0.56, "0 to 0.3 eV": 0.47, "0 to 1.5 eV": 0.37}, "shares_at_the_fermi_level_percent": {"Pt 5d": 34, "Y 4d": 28, "Ge 4p": 22, "Ge 4s": 2, "the rest": 14}, "states_at_the_fermi_level_per_eV_per_atom_of_its_element": {"Y 4d": 0.63, "Pt 5d": 0.38, "Zn 3d": 0.012, "Ge 4s": 0.029, "Ge 4p": 0.34}}, "structure": {"cell": {"a": 4.203, "c": 10.333}, "sites": [["Y", "2g", 0, 0.5, 0.2537], ["Pt", "1a", 0, 0, 0], ["Pt", "1b", 0.5, 0.5, 0], ["Pt", "2g", 0, 0.5, 0.6348], ["Zn", "1c", 0.5, 0.5, 0.5], ["Ge", "1d", 0, 0, 0.5], ["Ge", "2g", 0, 0.5, 0.8661]], "relaxed_in": "r²SCAN", "starting_structure": "a calculated one from the Alexandria database"}, "ground_state": {"method": "r²SCAN", "program": "our DFT code", "energy_above_hull_meV_per_atom": 23, "magnetic_order": "none"}, "notes_on_the_results": {"notes": ["Within 1.5 eV of the Fermi level the density of states, per eV and atom and averaged over about 0.1 eV, is highest (0.59) at −0.25 eV. It stays above half of that from −1.93 to +0.93 eV, which reaches beyond those 1.5 eV. Within 1.5 eV of the Fermi level it is lowest (0.27) at +1.05 eV."]}, "run_times": {"this_property": ["Our DFT code, r²SCAN single point with density of states (10 atoms, 324 k-points, 1,792-point k-mesh for the density of states): 36 s on 16 vCPUs (AMD EPYC)."]}}